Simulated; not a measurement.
{"formula": "BaRuRhAs2", "space_group": "I-4m2", "property": "optical response and colour of a metal", "method": {"name": "r²SCAN", "program": "dft", "known_error": "In our tests on 21 metals, its reflectance near 633 nm missed the measured one by 4 percentage points in the median, but by 19 to 28 in copper, TiN and AuAl₂, and in an earlier test by 38 in VN."}, "notes": ["The spectrum is that of independent particles, without local fields or spin–orbit coupling. The free electrons' damping isn't calculated, but taken as 0.1 eV. The transitions between bands are smeared by 0.1 eV, and their lifetimes, which would smooth peaks and dips, are left out.", "A reflectance is a flat surface's at normal incidence, and the colour is that of its mirror reflection in daylight. They and ε are means over polarisations. The film is free-standing and has that mean ε, and the sunlight is AM1.5G. The sphere is far smaller than the wavelength, and a value for a range is a mean over photon energy.", "The lowest plasmon is taken as the first energy at which ε₁ rises through zero with an ε₂ under 2, or under 5 if that zero is sharp. The strongest peak of energy loss can lie far higher. Over 8 eV ε₁ often grazes zero, so the plasmon can be many eV wide, and another zero could have counted. Its energy hasn't been tested against measurement."], "structure": {"cell": {"a": 4.1, "c": 12.796}, "sites": [["Ba", "2a", 0, 0, 0], ["Ru", "2c", 0, 0.5, 0.25], ["Rh", "2d", 0, 0.5, 0.75], ["As", "4e", 0, 0, 0.3516]], "relaxed_in": "r²SCAN", "starting_structure": "a calculated one from the Open Quantum Materials Database"}, "values": {"unscreened_plasma_energy_of_free_electrons_eV": 3.34, "least_unscreened_plasma_energy_over_polarisations_eV": 2.37, "polarisation_of_plasmon_and_onset": "across c", "lowest_plasmon_eV": 10.61, "interband_onset_eV": null, "reflectance_percent": {"450 nm": 40, "550 nm": 41, "633 nm": 48, "650 nm": 48}, "permittivity_at_633_nm": {"ε1": 3.2, "ε2": 16}, "interband_ε2": {"0.5 eV": 9.7, "0.75 eV": 5.8, "1 eV": 11, "1.25 eV": 17, "1.5 eV": 17, "2 eV": 15, "3 eV": 10, "5 eV": 7.3}, "colour_CIELAB": {"L*": 71, "a*": 5, "b*": 2, "C*": 6}, "sunlight_absorbed_by_an_opaque_piece_percent": 55, "daylight_through_a_10_nm_film_percent": 33, "width_of_hyperbolic_range_eV": 0.0, "absorption_of_a_small_sphere_in_water_um2_per_um3": {"400 to 700 nm": 17, "700 to 1350 nm": 5.5}, "mean_interband_ε2_from_800_to_2500_nm": 12}, "ground_state": {"method": "r²SCAN", "program": "dft", "energy_above_hull_meV_per_atom": 0, "magnetic_order": "none"}, "notes_on_the_results": {"notes": ["The free electrons' plasma energy is 3.34 eV (3.7 across c and 2.4 along c). The plasmon is given for light polarised across c, where the crystal conducts best. That polarisation's ε₁ first rises through zero at 0.76 eV, but with an ε₂ of 6.7 that is too damped to count as a plasmon. The lowest zero that is sharp, or has little loss, is the plasmon at 10.61 eV.", "Up to 8 eV, the mean ε₂ of the transitions between bands has a local peak of 17 at 1.7 eV. For light polarised across c, the ε₂ of the transitions between bands is already over 1 at 0.3 eV, the lowest energy that is looked at, so no onset is given. A clear window, in which it stays under 1 just above the plasmon, is looked for only where the plasmon lies under 5 eV.", "At 633 nm, by axis, ε is 5.6 + 20i across c and −1.5 + 9.7i along c. Depending on the polarisation, it reflects 49% across c and 45% along c, a contrast of 4 points.", "Between 0.5 and 5 eV, a small sphere of it in water absorbs with its most prominent peak at 0.72 eV, where its cross-section for each volume is 9.3 μm² per μm³ and ε is −3.6 + 6.7i for the polarisation that absorbs most. By 5 eV that cross-section has risen further, to 59. The sphere's plasmon needs ε₁ near −3.5 and a small ε₂.", "From 5.98 eV to 7.89 eV, ε₁ is negative for one polarisation and positive for another, and that is the widest of several such stretches. But to count as hyperbolic it has to be larger in size than ε₂ in both, and no such range is 0.05 eV wide. Within that stretch it comes nearest at 7.12 eV, where ε is 1.4 + 4.4i across c and −1.2 + 5.1i along c."]}, "run_times": {"this_property": ["r²SCAN single point with independent-particle optics (5 atoms, 576 k-points, 47 empty bands, k·p interpolation between the k-points): 7.2 min on 4 vCPUs (AMD EPYC)."]}}